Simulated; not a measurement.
{"material": "amorphous Si₆₇N₃₃ at 2.591 g/cm³", "family": "covalent amorphous films", "design": {"base": "Si", "second": "N", "second_percent": 33, "third": null, "third_percent": 0, "fourth": null, "fourth_percent": 0, "packing": 98}, "nominal_atomic_percent": {"N": 33.0, "Si": 67.0}, "method": "One cell of this glass, which learned potentials quenched from the melt and DFT then relaxed. One cell's values scatter about the glass's. Springs hindered gas molecules from forming while it was hot, and where there is Si they also hinder any O from bonding to C or H. The density is an input. So fast a quench leaves far more dangling bonds than a real film has, and the composition may really crystallise or unmix. VASP then calculated the cells in r²SCAN+rVV10 at one k-point, without spin. A cell counts as relaxed if no force is over 0.15 eV/Å. A learned potential proposes how the ions follow a strain or a field, and directions in which it slides are pinned. That can leave one cell's modulus a fifth too high. The moduli are Voigt's averages, an upper bound. Neighbours are counted within 0.4 Å of the sum of their covalent radii but not across four-membered rings, and their means are over the atoms other than hydrogen. The mean bond length averages each kind of bond's median, and leaves out bonds to hydrogen. The formation energy is from the elements' crystals and molecules, whose runs had their own cutoff and k-meshes, with no correction. The electrons' responses are plain r²SCAN's. The spectrum is of independent electrons on a finer mesh, with the empty bands raised by HSE06's shift. The index is at 633 nm, from ε∞ in a finite field, with that spectrum's dispersion. A defect's absorption can pull a cell's index below √ε∞.", "check_against_measurements": {"summary": "Against measurements on deposited films, at their measured densities, this method's mean error, and its root-mean-square error in a change, were: Young's modulus 15% high and 31% (9 cases, and 4 with no value); index 31% high and 76% (10 cases, and 7 with no value); dielectric constant κ 4% low and 23% (13 cases, and 1 with no value). Over amorphous materials of all sorts, they were 1% high and 2% for 50 bond lengths, and 1% high and 13% for 53 coordination numbers. The index did no better than predicting no change. No formation energy or thermal conductivity was compared.", "properties": {"Young's modulus": {"bar": "missed, with an error in a change of 31%, against a bar of 22% and 143% for predicting no change", "least_change_taken_as_resolved": "37%"}, "dielectric constant κ": {"bar": "missed, with an error in a change of 23%, against a bar of 15% and 40% for predicting no change", "least_change_taken_as_resolved": "27%"}, "mean bond length": {"bar": "missed, with an error in a change of 2.7% among films, against a bar of 2% and 22% for predicting no change", "least_change_taken_as_resolved": "4%"}, "mean coordination number": {"bar": "missed, with an error in a change of 13% (15% among films), against a bar of 10% and 69% for predicting no change", "least_change_taken_as_resolved": "17%"}}, "failed": {"refractive index": "an error in a change of 76%, against a bar of 3.5% and 18% for predicting no change"}}, "atoms_in_the_cell": {"N": 34, "Si": 69}, "density_g_per_cm3": 2.591, "youngs_modulus_gpa": 159.762, "mean_coordination": 3.67, "mean_bond_length_angstrom": 2.043, "formation_energy_ev_per_atom": -0.448, "pressure_gpa": -1.897, "bulk_modulus_gpa": 98.115, "shear_modulus_gpa": 65.017, "failures": [], "structure_from_the_learned_potential": {"cubic_cell_side_angstrom": 11.566, "positions_angstrom": {"N": [[0.268, 5.872, 7.644], [2.671, 6.77, 6.777], [1.917, 4.227, 9.336], [6.228, 4.582, 0.265], [0.194, 3.242, 7.063], [9.068, 6.927, 4.575], [10.515, 4.032, 9.37], [8.877, 7.592, 0.518], [3.426, 11.156, 5.288], [0.261, 7.163, 5.051], [4.647, 2.405, 1.034], [2.026, 6.221, 2.194], [1.501, 8.728, 3.049], [10.549, 6.74, 10.048], [4.774, 5.454, 2.539], [0.432, 5.107, 0.12], [0.143, 7.797, 0.797], [9.067, 4.929, 0.124], [7.39, 6.308, 9.883], [7.677, 3.412, 9.632], [4.814, 1.904, 6.63], [1.263, 4.74, 5.217], [7.607, 5.909, 2.403], [6.053, 7.303, 0.547], [4.75, 3.394, 9.833], [2.768, 3.58, 2.964], [4.088, 4.389, 5.204], [2.339, 2.233, 5.526], [3.263, 4.637, 0.306], [4.375, 1.347, 3.753], [3.73, 7.151, 4.325], [3.983, 8.428, 1.959], [6.349, 5.939, 4.947], [10.547, 5.99, 2.436]], "Si": [[8.735, 3.831, 6.303], [9.228, 1.037, 0.592], [6.798, 5.096, 6.476], [3.597, 2.139, 2.404], [0.756, 8.801, 4.613], [2.087, 0.438, 2.054], [3.414, 9.394, 10.434], [0.522, 0.422, 10.507], [1.926, 10.633, 0.227], [9.297, 0.846, 8.038], [3.66, 11.285, 3.559], [3.664, 4.238, 8.688], [2.114, 0.838, 8.793], [1.245, 1.921, 6.86], [11.421, 1.028, 2.429], [10.38, 7.994, 11.267], [2.241, 7.402, 9.939], [4.765, 5.714, 4.287], [10.501, 5.113, 10.716], [6.209, 2.359, 9.718], [10.589, 10.126, 10.28], [3.785, 1.281, 5.401], [0.386, 4.29, 8.378], [4.829, 8.501, 0.485], [1.189, 6.17, 6.171], [3.616, 6.614, 8.274], [7.428, 7.637, 11.06], [5.762, 0.936, 7.765], [1.963, 5.174, 10.832], [3.647, 7.89, 5.904], [7.659, 1.353, 2.382], [4.758, 3.688, 6.667], [10.926, 9.248, 8.182], [8.682, 11.369, 10.138], [0.127, 7.179, 8.804], [10.459, 10.162, 4.721], [11.19, 2.132, 0.334], [7.971, 10.562, 2.372], [2.534, 3.765, 4.708], [7.114, 9.628, 6.164], [9.12, 3.184, 8.586], [8.69, 8.517, 7.666], [5.006, 9.655, 2.699], [0.432, 6.236, 1.463], [2.454, 9.858, 5.937], [5.404, 8.242, 7.511], [5.025, 10.242, 8.792], [6.114, 5.803, 1.489], [2.809, 7.616, 2.894], [4.693, 3.759, 11.506], [7.58, 4.767, 10.723], [7.626, 0.385, 6.443], [11.138, 4.03, 5.437], [9.247, 8.378, 5.5], [6.924, 9.062, 3.88], [10.665, 1.933, 4.472], [6.042, 1.445, 0.563], [7.495, 6.761, 3.919], [6.219, 10.617, 0.764], [0.628, 9.233, 1.609], [6.921, 9.828, 10.198], [10.322, 10.505, 2.422], [3.161, 4.947, 1.994], [10.942, 0.322, 6.295], [8.313, 1.994, 4.732], [10.576, 6.1, 4.231], [1.09, 10.713, 7.536], [9.055, 6.084, 1.464], [7.182, 6.761, 8.205]]}}, "structure_relaxed_by_dft": {"cubic_cell_side_angstrom": 11.566, "positions_angstrom": {"N": [[0.264, 5.862, 7.657], [2.669, 6.758, 6.801], [1.895, 4.2, 9.352], [6.217, 4.594, 0.263], [0.21, 3.217, 7.074], [9.093, 6.924, 4.598], [10.488, 4.038, 9.369], [8.875, 7.614, 0.506], [3.414, 11.151, 5.279], [0.295, 7.163, 5.05], [4.633, 2.422, 1.048], [2.02, 6.237, 2.198], [1.519, 8.743, 3.06], [10.533, 6.757, 10.039], [4.769, 5.463, 2.539], [0.41, 5.111, 0.12], [0.151, 7.805, 0.779], [9.05, 4.947, 0.129], [7.401, 6.298, 9.869], [7.662, 3.395, 9.648], [4.811, 1.908, 6.638], [1.272, 4.72, 5.26], [7.602, 5.935, 2.4], [6.049, 7.296, 0.533], [4.734, 3.391, 9.84], [2.756, 3.595, 2.973], [4.1, 4.374, 5.201], [2.343, 2.221, 5.531], [3.253, 4.651, 0.311], [4.359, 1.346, 3.748], [3.74, 7.145, 4.344], [4.009, 8.413, 1.976], [6.362, 5.932, 4.939], [10.543, 6.019, 2.431]], "Si": [[8.768, 3.843, 6.286], [9.249, 1.148, 0.509], [6.827, 5.094, 6.47], [3.573, 2.154, 2.407], [0.793, 8.808, 4.64], [2.095, 0.436, 2.044], [3.401, 9.365, 10.418], [0.536, 0.37, 10.511], [1.964, 10.623, 0.233], [9.307, 0.867, 8.023], [3.654, 11.276, 3.551], [3.633, 4.227, 8.71], [2.167, 0.782, 8.807], [1.32, 1.954, 6.921], [11.416, 1.008, 2.428], [10.381, 8.017, 11.257], [2.201, 7.38, 9.969], [4.774, 5.707, 4.291], [10.476, 5.128, 10.71], [6.193, 2.345, 9.729], [10.594, 10.128, 10.232], [3.793, 1.273, 5.402], [0.371, 4.274, 8.389], [4.81, 8.47, 0.481], [1.193, 6.164, 6.19], [3.595, 6.593, 8.336], [7.428, 7.635, 11.045], [5.751, 0.918, 7.768], [1.946, 5.181, 10.834], [3.665, 7.867, 5.939], [7.69, 1.341, 2.346], [4.766, 3.703, 6.682], [10.894, 9.236, 8.119], [8.68, 11.371, 10.097], [0.13, 7.18, 8.803], [10.481, 10.125, 4.698], [11.268, 2.126, 0.33], [8.021, 10.541, 2.313], [2.533, 3.761, 4.719], [7.104, 9.728, 6.181], [9.098, 3.183, 8.575], [8.586, 8.607, 7.669], [5.029, 9.635, 2.722], [0.426, 6.248, 1.459], [2.487, 9.831, 5.95], [5.32, 8.109, 7.602], [5.027, 10.189, 8.767], [6.109, 5.808, 1.491], [2.817, 7.619, 2.917], [4.687, 3.77, 11.514], [7.57, 4.763, 10.722], [7.627, 0.438, 6.423], [11.131, 4.042, 5.431], [9.192, 8.421, 5.482], [6.988, 9.084, 3.902], [10.68, 1.945, 4.461], [6.009, 1.433, 0.595], [7.515, 6.768, 3.927], [6.196, 10.612, 0.772], [0.651, 9.231, 1.612], [6.926, 9.816, 10.172], [10.369, 10.488, 2.414], [3.151, 4.96, 1.999], [10.886, 0.303, 6.231], [8.313, 2.002, 4.719], [10.61, 6.109, 4.233], [1.059, 10.748, 7.484], [9.053, 6.112, 1.461], [7.171, 6.758, 8.191]]}}, "run_times": ["melt and quenches on learned NEPs in LAMMPS, and an anneal on PET-MAD-S 1.6, 6 runs (97 to 103 atoms): 5,457 to 7,201 s each on 4 vCPUs (AMD EPYC).", "r²SCAN+rVV10 relaxation in VASP, 6 runs (97 to 103 atoms): 247 to 1,250 s each on 16 vCPUs (AMD EPYC, Intel Xeon).", "r²SCAN response to a field in VASP, 4 runs (97 to 103 atoms): 639 to 3,418 s each on 16 vCPUs (AMD EPYC, Intel Xeon).", "r²SCAN response to a field in VASP (again, by damped steps, as the Born charges had missed their sum rule), 2 runs (97 atoms): 4,957 to 10,286 s each on 16 vCPUs (AMD EPYC).", "r²SCAN+rVV10 force constants in VASP, 4 runs (97 to 103 atoms): 548 to 2,031 s each on 16 vCPUs (AMD EPYC).", "r²SCAN+rVV10 elastic constants in VASP, 6 runs (97 to 103 atoms): 821 to 1,655 s each on 16 vCPUs (AMD EPYC).", "HSE06 levels in VASP, 4 runs (97 to 103 atoms): 109 to 131 s each on 16 vCPUs (AMD EPYC).", "r²SCAN optical spectrum in VASP, 4 runs (97 to 103 atoms): 415 to 876 s each on 16 vCPUs (AMD EPYC)."]}